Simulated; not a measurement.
{"formula": "Bi3AlS6", "space_group": "Cmc2_1", "property": "spontaneous polarisation and its reversal", "method": {"name": "r²SCAN+rVV10, by the Berry phase along a path from a relaxed non-polar structure, at 0 K", "program": "The DFT code, with our own scripts for that structure, the path, the branch and the barrier", "known_error": "In our tests on 22 ferroelectric phases, the polarisation at 0 K was typically 28% from the one measured at finite temperature and usually too high, by half or more in all five with barriers under 5 meV per atom. At worst it was 6.6 times the measured one in SrBi₂Ta₂O₉ and 3.5 times in Sn₂P₂S₆, or 1.9 and 2.3 times other published values, which we took up only after seeing those misses. No measurement tests the barrier or the field."}, "notes": ["The polarisation by this route is the change from the reference, a non-polar structure halfway to the reversed crystal, on the one branch that the Berry phase follows over 7 points of a path from there to the crystal, which are interpolated and not relaxed. It is the charge that this route carries, and one that moves other atoms, or turns whole molecules, can give another size or the opposite sign.", "The reference was relaxed with its symmetry held, and is given with its own axes, origin and order of sites.", "Of six far references that were found, DFT was given only the two that a learned potential, PET-OMat, chose after relaxing each itself. No value here is the potential's.", "References were sought only in the crystal's primitive cell. An antipolar order that needs a larger cell wasn't tried, and could lie far lower, even below the crystal.", "Where a cation has a lone pair, as Pb, Bi and Sn can, r²SCAN can greatly overstate the polar distortion, as it did in PbTiO₃ and Sn₂P₂S₆.", "Beside a near reference, a far one is taken for the top of the polar well only where a firm path with a low barrier leads to it.", "The values leave out spin–orbit coupling.", "The remaining notes are on the crystal's structure and ground state.", "Without spin–orbit coupling, the gap in r²SCAN+rVV10 of a compound of Pb, Bi or Po can be far wider than the real one, as it is in PbTe and Bi₂Te₃.", "With spin–orbit coupling a gap in r²SCAN+rVV10 is usually too narrow, so it needn't be nearer the real one than the gap without."], "caution": "Some of these results are doubtful; see the notes after them.", "values": {"spontaneous_polarisation_μC_per_cm2": null, "switching_barrier_upper_bound_meV_per_atom": 271, "polar_well_depth_upper_bound_meV_per_atom": 210, "ideal_switching_field_upper_bound_MV_per_cm": null, "polarisation_by_this_route_μC_per_cm2": 16.8, "its_components_along_the_axes_μC_per_cm2": {"c": 16.8}, "quanta_between_branches_μC_per_cm2": {"c": 21.5}, "shifts_along_the_polarisation_Å": {"Bi1": -0.17, "Bi2": 0.27, "Al": 0.58, "S1": -0.47, "S2": -0.16, "S3": 0.07, "S4": 0.25}, "reference_band_gap_eV": 1.29, "reference_energy_above_the_crystal_meV_per_atom": 210, "reference_structure": {"space_group": "C2/c", "cell": {"a": 11.676, "b": 12.725, "c": 6.945, "beta": 94.93}, "sites": [["Bi", "4e", 0, 0.6089, 0.25], ["Bi", "8f", 0.236, 0.1289, 0.7006], ["Al", "4e", 0, 0.1199, 0.25], ["S", "4a", 0, 0, 0], ["S", "4c", 0.25, 0.25, 0], ["S", "8f", 0.1009, 0.246, 0.4279], ["S", "8f", 0.1376, 0.4948, 0.0429]]}}, "structure": {"cell": {"a": 10.965, "b": 13.591, "c": 6.534}, "sites": [["Bi", "4a", 0, 0.1032, 0], ["Bi", "8b", 0.1858, 0.396, 0.0675], ["Al", "4a", 0, 0.3018, 0.6145], ["S", "4a", 0, 0.2801, 0.2763], ["S", "4a", 0, 0.454, 0.7527], ["S", "8b", 0.1609, 0.027, 0.2866], ["S", "8b", 0.163, 0.2357, 0.7781]], "relaxed_in": "r²SCAN+rVV10", "starting_structure": "a calculated one from the Alexandria database"}, "ground_state": {"method": "r²SCAN+rVV10", "program": "dft", "energy_above_hull_meV_per_atom": 36, "magnetic_order": "none"}, "notes_on_the_results": {"notes": ["The polarisation is given as this route's and not as the crystal's, since another route gives a different one, and might be the easier if the paths were relaxed.", "The shifts of the crystal's sites run from the reference to the crystal, and are measured from the mean of the S atoms. The largest shift in any direction is 1.29 Å, of Al.", "The path has a hump, 56% of the way from the crystal to the reference. It may be far smaller or absent on a better path, and another route could be easier. Without the hump, the barrier would be the reference's own height.", "No switching field is given, since the polarisation, as interpolated over 4 even steps, grows only slowly along part of the path, or falls there.", "The path has a gap at every point that was calculated.", "The search went on to far references, which take a large shear, or a shift of over 1.2 Å for some atom or 0.56 Å as a root mean square. Their paths' values are printed only for comparison, since a real crystal may well not switch by so long a route.", "A far one, in space group C2/c, lies 143 meV per atom above the crystal. Its unrelaxed path's barrier is 205 meV per atom, and it carries 15.5 μC/cm².", "A far one, in space group P-1, lies 99.8 meV per atom above the crystal. Its unrelaxed path's barrier is 479 meV per atom, and it carries 49.0 μC/cm²."]}, "run_times": {"this_property": ["r²SCAN+rVV10 relaxation, 6 runs (20 atoms): from 7 s (24 k-points, 2 steps) to 37 s (24 k-points, 16 steps) on 16 vCPUs (AMD EPYC), summing to 1.8 min.", "r²SCAN+rVV10 single point, 3 runs (20 atoms): from 9 s (80 k-points) to 12 s (90 k-points) on 16 vCPUs (AMD EPYC), summing to 33 s.", "r²SCAN+rVV10 single point with band energies, 10 runs (20 atoms): from 6 s (24 k-points, bands at 31 k-points) to 17 s (18 k-points, bands at 81 k-points) on 16 vCPUs (AMD EPYC), summing to 2.1 min.", "r²SCAN+rVV10 single point with Berry-phase polarisation, 26 runs (20 atoms, 80 k-points): 9 to 29 s each on 16 vCPUs (AMD EPYC), summing to 7.5 min.", "The learned potential PET-OMat, screening of polarisation-switching paths (20 atoms, 6 paths): 44 s on 4 vCPUs (AMD EPYC).", "Together these used 3.2 vCPU-hours."]}}